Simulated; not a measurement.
{"material": "amorphous SiO₂/largely crystalline HfO₂ with an oxide layer of 75% Be and 25% Tb", "family": "dipole layers between amorphous silica and largely crystalline hafnia", "design": {"dopant": "Be", "codopant": "Tb", "share": 25}, "added_cations_1e14_per_cm2": {"Be": 5.44, "Tb": 1.81}, "method": "Learned potentials made this structure. NEP89 quenched the two films, and PET-MAD relaxed them, and then, with every mass set to 25 u, melted the middle of the stack at 5000 K, held it at 3200 K for 4.5 ps, cooled it to 1400 K in 9 ps and then to 100 K, and relaxed it. r²SCAN in our DFT code at 500 eV (PAW, Γ point, dipole correction) then relaxed it for up to 12 steps, towards 0.12 eV/Å. Atoms tagged 0 stayed where the potentials put them, and those tagged 2 moved as one body. The undoped stacks' and crystalline oxides' values were calculated beforehand in our DFT code, with the same PAW files. A threshold shift is the vacuum step of a blank, which is the same stack with a layer of HfO₂, less this stack's. The learned potential is poor for open 4f shells, so it melted Y in place of Tb, and only the DFT relaxation tells the two apart. There Tb is trivalent, with its 4f electrons held in the core, so their levels are left out of the gap.", "check_against_measurements": "This method missed its check: for six elements, differences between mean shifts were 0.32 V off, where 0.25 was allowed and predicting no change gives 0.44. That supports a large change's direction, and not its size. The other quantities are unchecked. No measured shift was compared for Be. No measured shift was compared for Tb.", "limits": "There is no silicon channel, gate metal or fixed charge, and the layer was put at the interface by hand. The potentials have no explicit long-range electrostatics. PET-MAD's energies favour large dipoles more than r²SCAN's do, so it probably exaggerates differences between layers. The slab's free faces can set its gap. The melt's height is fixed by an assumed volume for each oxide, which the added thickness mostly repeats.", "note": "This is one small glass. Its step scatters from glass to glass by 0.6 to 1.2 V, depending on the layer, so only the mean of many is a prediction. A state's shares are as our DFT code divides it among the atoms, and another division would give other shares.", "caution": "Some of these results are doubtful; see the notes after them.", "zero_of_the_shifts": "The blank only adds HfO₂ to HfO₂, which should shift nothing, yet its vacuum step lies 0.26 ± 0.05 V from that of the stack with no layer, for an unknown cause. So the zero of these shifts is unsure by about that much, and those from the blank were mostly more negative than the measured ones. This layer's mean shift is negative from the blank and positive from the stack with no layer, so the calculation doesn't show which way it moves a threshold.", "threshold_shift_of_all_cells_V": {"mean": -0.131, "standard_error": 0.073, "cells": 128, "mean_from_the_stack_with_no_layer": 0.133}, "r2SCAN": {"vacuum_step_hafnia_less_silica_eV": -1.946, "slab_gap_eV": 4.265, "highest_filled_state_shares": {"O": 0.95, "Si": 0.02, "Hf": 0.01, "Be": 0.02, "Tb": 0.0}, "lowest_empty_state_shares": {"O": 0.4, "Si": 0.0, "Hf": 0.6, "Be": 0.0, "Tb": 0.0}, "threshold_shift_V": 0.387, "largest_force_left_eV_per_angstrom": 0.068, "dopants": {"Be": {"effective_coordination_number": 3.03, "oxygen_bond_angstrom": 1.563, "share_of_its_oxygens_on_Si": 0.46, "share_of_its_oxygens_on_Hf": 0.46}, "Tb": {"effective_coordination_number": 6.37, "oxygen_bond_angstrom": 2.325, "share_of_its_oxygens_on_Si": 0.08, "share_of_its_oxygens_on_Hf": 0.92}}, "Si_O_Si_bridges": 40, "oxygens_on_one_Si": 16, "O_O_bonds": 0}, "structure_from_the_learned_potentials": {"cell_angstrom": [10.5, 10.5, 28.0], "elements": "O O Si O O O O Si Si O O Si O O O Si O O Si Si Si O O Si O O O Si O O Si Si O O O O O Si Si O O O Si Si O O Si O O Si O O O O O O O O O Si O Si Si O O O O Si Si O O Si O Hf O Hf O Hf Hf O O Hf Hf O O O O Hf O O O O O O O Hf O Hf O Hf O Hf O O Hf O O Hf O O O Hf O Hf O O O O O Hf O O O Hf O O O O Hf Hf O Hf Hf Hf O O O Hf O O O O O Hf Be O Be O Be O O Be O O O Be Tb Be Tb O O", "tags": "01110100010100111001001000001100110001001010111011101010000110101111011111221112112122221122211211111212211122222222111112111212122112122221122211111111111111111", "positions_angstrom": [[2.293, 9.936, 7.185], [7.347, 10.213, 10.38], [7.712, 8.626, 14.129], [1.582, 3.795, 14.123], [10.026, 10.475, 7.391], [0.817, 9.502, 9.465], [7.614, 9.796, 6.082], [3.198, 8.731, 6.591], [0.568, 2.601, 8.658], [5.727, 2.969, 11.913], [9.346, 1.275, 5.294], [4.515, 2.024, 11.419], [1.461, 1.271, 8.666], [9.196, 4.045, 5.425], [7.302, 4.684, 13.211], [6.361, 6.386, 9.827], [7.436, 8.586, 12.549], [6.15, 9.936, 8.237], [1.002, 10.329, 8.085], [7.034, 3.927, 11.79], [3.392, 6.002, 7.467], [3.493, 7.612, 7.744], [2.451, 7.657, 11.099], [0.441, 7.893, 5.791], [5.853, 1.203, 6.276], [0.282, 7.858, 7.432], [1.754, 5.787, 7.534], [6.083, 5.442, 6.733], [7.495, 7.542, 10.064], [5.026, 0.665, 10.656], [0.398, 6.431, 8.243], [9.341, 2.633, 6.214], [9.932, 7.145, 18.785], [3.682, 2.821, 10.295], [2.081, 8.043, 5.519], [0.166, 2.857, 7.116], [4.703, 9.292, 6.109], [3.001, 4.107, 9.663], [6.062, 10.117, 6.621], [10.09, 9.16, 5.21], [6.852, 4.985, 10.562], [6.029, 2.026, 8.736], [1.149, 5.351, 13.938], [9.2, 10.286, 5.985], [1.359, 9.9, 12.026], [1.532, 3.763, 9.152], [0.175, 9.822, 10.919], [9.614, 5.577, 7.647], [0.75, 0.532, 14.474], [7.877, 1.573, 15.225], [9.766, 2.69, 9.578], [6.267, 6.156, 8.176], [2.748, 5.185, 10.829], [4.55, 5.86, 6.266], [9.747, 0.634, 11.065], [10.116, 6.56, 5.279], [7.469, 5.895, 5.96], [5.995, 3.833, 6.737], [8.076, 2.392, 7.194], [6.174, 0.484, 9.503], [7.75, 7.919, 17.567], [9.087, 5.544, 6.07], [9.66, 2.238, 11.128], [3.85, 4.76, 8.437], [9.539, 8.683, 11.134], [2.374, 6.169, 14.565], [5.044, 6.932, 10.562], [1.589, 6.289, 11.047], [6.465, 2.39, 7.219], [8.289, 2.909, 11.612], [0.504, 6.417, 9.834], [7.922, 8.792, 10.992], [6.363, 5.114, 19.082], [8.192, 0.766, 18.576], [4.626, 0.579, 20.781], [8.118, 1.841, 22.36], [3.566, 1.671, 12.706], [1.062, 5.934, 18.51], [1.687, 1.988, 13.396], [6.364, 2.992, 22.789], [4.877, 9.955, 16.97], [6.127, 8.22, 16.421], [9.864, 4.427, 21.258], [0.98, 4.197, 17.204], [4.626, 5.829, 20.775], [9.871, 0.551, 22.734], [1.115, 0.585, 20.776], [4.62, 7.089, 22.357], [10.145, 5.532, 14.589], [6.49, 9.47, 14.851], [9.874, 8.242, 22.787], [8.122, 8.557, 20.974], [4.623, 8.556, 20.968], [6.401, 10.398, 19.098], [5.074, 7.481, 17.929], [4.619, 1.841, 22.36], [4.73, 2.04, 17.199], [4.468, 5.755, 18.656], [9.829, 9.916, 19.012], [4.638, 0.886, 15.494], [8.124, 0.593, 16.568], [1.116, 1.842, 22.359], [6.296, 1.756, 14.906], [1.115, 3.309, 20.967], [1.118, 7.092, 22.354], [2.652, 1.833, 18.564], [1.296, 10.018, 16.898], [8.283, 5.176, 14.837], [6.375, 0.551, 22.732], [4.618, 3.303, 20.965], [2.868, 5.799, 22.719], [9.871, 9.679, 21.26], [8.114, 5.835, 20.776], [2.867, 4.422, 21.255], [8.116, 3.308, 20.969], [1.11, 5.832, 20.774], [2.742, 1.78, 15.583], [4.352, 7.502, 15.42], [7.833, 2.643, 18.386], [1.134, 0.525, 18.667], [2.77, 6.946, 18.878], [2.868, 8.239, 22.785], [8.702, 0.973, 14.006], [2.805, 3.311, 17.167], [1.13, 7.226, 16.918], [6.369, 5.8, 22.733], [3.867, 5.059, 16.674], [6.368, 8.241, 22.79], [4.549, 0.647, 18.658], [6.374, 9.675, 21.263], [8.126, 0.584, 20.778], [9.39, 3.486, 17.486], [8.14, 6.206, 18.691], [6.367, 4.426, 21.259], [2.973, 9.846, 19.076], [9.866, 2.993, 22.787], [2.868, 0.55, 22.727], [8.12, 7.089, 22.361], [2.867, 2.991, 22.785], [2.918, 4.408, 19.05], [10.255, 1.786, 18.083], [1.121, 8.559, 20.963], [9.865, 5.801, 22.729], [2.872, 9.675, 21.26], [9.8, 10.483, 14.291], [8.372, 5.289, 16.913], [1.887, 0.16, 15.496], [3.839, 8.492, 12.765], [3.815, 8.552, 14.285], [9.228, 9.025, 14.67], [8.511, 3.112, 15.565], [3.57, 6.091, 15.472], [9.723, 4.667, 19.123], [0.86, 5.908, 12.423], [0.462, 2.612, 12.009], [2.464, 8.871, 12.093], [2.97, 8.408, 17.26], [4.046, 7.552, 11.474], [9.922, 8.538, 17.02], [3.21, 9.833, 14.99], [7.421, 7.144, 14.907]]}, "structure_after_r2SCAN": {"cell_angstrom": [10.5, 10.5, 28.0], "elements": "O O Si O O O O Si Si O O Si O O O Si O O Si Si Si O O Si O O O Si O O Si Si O O O O O Si Si O O O Si Si O O Si O O Si O O O O O O O O O Si O Si Si O O O O Si Si O O Si O Hf O Hf O Hf Hf O O Hf Hf O O O O Hf O O O O O O O Hf O Hf O Hf O Hf O O Hf O O Hf O O O Hf O Hf O O O O O Hf O O O Hf O O O O Hf Hf O Hf Hf Hf O O O Hf O O O O O Hf Be O Be O Be O O Be O O O Be Tb Be Tb O O", "tags": "01110100010100111001001000001100110001001010111011101010000110101111011111221112112122221122211211111212211122222222111112111212122112122221122211111111111111111", "positions_angstrom": [[2.293, 9.936, 7.185], [7.486, 10.375, 10.249], [7.584, 8.992, 13.906], [1.561, 4.158, 14.132], [10.026, 10.475, 7.391], [0.788, 9.549, 9.483], [7.614, 9.796, 6.082], [3.198, 8.731, 6.591], [0.568, 2.601, 8.658], [5.793, 3.122, 11.774], [9.346, 1.275, 5.294], [4.604, 2.107, 11.419], [1.461, 1.271, 8.666], [9.196, 4.045, 5.425], [7.255, 4.946, 13.064], [6.43, 6.463, 9.774], [7.302, 8.783, 12.349], [6.15, 9.936, 8.237], [1.002, 10.329, 8.085], [7.1, 4.078, 11.699], [3.392, 6.002, 7.467], [3.493, 7.612, 7.744], [2.551, 7.674, 10.976], [0.441, 7.893, 5.791], [5.853, 1.203, 6.276], [0.282, 7.858, 7.432], [1.754, 5.787, 7.534], [6.083, 5.442, 6.733], [7.517, 7.678, 9.916], [5.11, 0.717, 10.704], [0.398, 6.431, 8.243], [9.341, 2.633, 6.214], [9.808, 7.613, 18.516], [3.636, 2.805, 10.331], [2.081, 8.043, 5.519], [0.166, 2.857, 7.116], [4.703, 9.292, 6.109], [2.992, 4.106, 9.664], [6.062, 10.117, 6.621], [10.09, 9.16, 5.21], [7.007, 5.083, 10.439], [6.029, 2.026, 8.736], [1.085, 5.701, 13.883], [9.2, 10.286, 5.985], [1.389, 9.847, 12.016], [1.52, 3.771, 9.154], [0.188, 9.878, 10.956], [9.614, 5.577, 7.647], [0.662, 0.908, 14.193], [7.778, 2.007, 14.992], [9.752, 2.604, 9.555], [6.267, 6.156, 8.176], [2.734, 5.173, 10.845], [4.55, 5.86, 6.266], [9.843, 0.73, 11.289], [10.116, 6.56, 5.279], [7.469, 5.895, 5.96], [5.995, 3.833, 6.737], [8.076, 2.392, 7.194], [6.197, 0.527, 9.477], [7.632, 8.409, 17.357], [9.087, 5.544, 6.07], [9.702, 2.337, 11.145], [3.85, 4.76, 8.437], [9.524, 8.765, 11.118], [2.3, 6.593, 14.411], [5.123, 6.944, 10.553], [1.632, 6.347, 10.985], [6.465, 2.39, 7.219], [8.363, 3.08, 11.598], [0.511, 6.451, 9.82], [7.938, 8.915, 10.854], [6.248, 5.563, 18.833], [8.077, 1.208, 18.31], [4.497, 1.098, 20.5], [7.989, 2.36, 22.079], [3.73, 1.864, 12.82], [0.934, 6.394, 18.238], [1.744, 2.366, 13.329], [6.235, 3.511, 22.508], [4.767, 10.417, 16.686], [6.013, 8.723, 16.233], [9.735, 4.946, 20.977], [0.864, 4.656, 16.958], [4.496, 6.348, 20.495], [9.742, 1.069, 22.453], [0.986, 1.103, 20.496], [4.491, 7.607, 22.076], [10.073, 5.912, 14.49], [6.342, 9.865, 14.553], [9.745, 8.761, 22.506], [7.992, 9.076, 20.693], [4.494, 9.075, 20.688], [6.27, 10.868, 18.818], [4.971, 7.939, 17.714], [4.49, 2.36, 22.079], [4.596, 2.493, 16.866], [4.362, 6.196, 18.38], [9.72, 10.387, 18.753], [4.529, 1.302, 15.131], [7.968, 0.994, 16.314], [0.987, 2.361, 22.078], [6.206, 2.192, 14.654], [0.986, 3.827, 20.687], [0.988, 7.611, 22.073], [2.519, 2.299, 18.266], [1.172, 10.426, 16.63], [8.189, 5.598, 14.649], [6.246, 1.07, 22.451], [4.489, 3.822, 20.684], [2.738, 6.318, 22.438], [9.742, 10.198, 20.98], [7.985, 6.353, 20.496], [2.738, 4.941, 20.974], [7.986, 3.826, 20.689], [0.98, 6.351, 20.493], [2.598, 2.099, 15.364], [4.316, 7.894, 15.225], [7.757, 3.085, 18.158], [1.02, 0.975, 18.376], [2.653, 7.379, 18.601], [2.739, 8.758, 22.504], [8.619, 1.422, 13.784], [2.68, 3.762, 16.872], [0.997, 7.653, 16.647], [6.24, 6.318, 22.452], [3.818, 5.466, 16.415], [6.239, 8.76, 22.51], [4.423, 1.133, 18.342], [6.245, 10.193, 20.982], [7.997, 1.103, 20.498], [9.294, 3.933, 17.244], [8.014, 6.686, 18.432], [6.238, 4.945, 20.979], [2.856, 10.324, 18.791], [9.737, 3.512, 22.506], [2.739, 1.069, 22.447], [7.991, 7.608, 22.08], [2.738, 3.51, 22.504], [2.814, 4.855, 18.768], [10.16, 2.208, 17.71], [0.991, 9.078, 20.682], [9.736, 6.319, 22.448], [2.742, 10.194, 20.979], [9.694, 10.895, 13.97], [8.224, 5.722, 16.688], [1.778, 0.484, 15.231], [3.919, 8.672, 12.586], [3.804, 8.9, 14.076], [9.093, 9.457, 14.39], [8.414, 3.532, 15.359], [3.539, 6.507, 15.254], [9.605, 5.145, 18.862], [0.815, 6.098, 12.333], [0.531, 2.88, 11.898], [2.523, 8.901, 11.946], [2.855, 8.841, 16.98], [4.132, 7.653, 11.386], [9.8, 8.99, 16.735], [3.104, 10.156, 14.737], [7.34, 7.55, 14.741]]}, "notes_on_the_results": {"known_limit": "Where our DFT code holds a lanthanide's 4f shell in the core, it uses pslibrary's PAW files with an added f projector. That projector was set by agreement with VASP, so a repeat in VASP isn't wholly independent. "}, "run_times": ["melt and quench of 2 cells with the learned potential PET-MAD, 64 runs (161 atoms): 2,638 to 6,477 s each on 4 vCPUs (AMD EPYC, Intel Xeon).", "r²SCAN relaxation in our DFT code, 128 runs (161 atoms): 132 to 972 s each on 16 vCPUs (AMD EPYC, Intel Xeon).", "HSE06 single point in our DFT code, 4 runs (161 atoms): 801 to 875 s each on 16 vCPUs (AMD EPYC, Intel Xeon)."]}